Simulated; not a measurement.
{"formula": "MgAl2S4", "space_group": "Pnma", "property": "point defect", "of": {"defect": "Sc on Mg's site"}, "method": {"name": "HSE06 supercell at one k-point, with the atoms held where r²SCAN left them after a search in PBEsol, and corrected for its size", "program": "VASP 6.6.1, with our DFT code for the band gap and the permittivities, and pydefect 0.10.1 for the correction", "known_error": "Twenty donors' levels were 0.13 eV from measured ones on average, but the eight deeper than 0.1 eV were 0.3 off and the worst 1.2."}, "notes": ["Charges from +1 to −1 were calculated, in a supercell of 112 atoms whose images lie 13.9 Å apart. There, at one mean-value k-point, away from Γ, VASP relaxed eleven defect structures with PBEsol, and then, with r²SCAN, the best at each charge that the defect held. A relaxation stops, often at its first step in the second functional, once it is predicted to gain under 4 meV more in the first or 8 meV in the second, and that gain is counted. One that runs out of steps may have up to 50 meV left. The size correction (after Kumagai and Oba) uses a static permittivity of 9.3 to 10.1 by axis.", "VASP then ran HSE06 on four of the defect's structures and on the perfect cell, with the atoms held. Those are the states that were stable in r²SCAN or might become so, with any other spin that lay lowest in PBEsol but that neither of the two could hold, and the hybrid hasn't tested any other charge. The valence-band top is the perfect cell's highest level, moved by r²SCAN's step from its k-point to the true top, and the gap of 4.1 eV is HSE06's by our DFT code.", "Where Sc has a partly filled d or f shell, its levels are less sure, since its structures and spins come from semilocal functionals, and a hybrid too can misplace such a shell.", "Only the nearest neighbours are listed, so longer bonds may be left out.", "The remaining notes are on the crystal's structure and ground state.", "The gap in r²SCAN is typically 20 to 30% too narrow, by our tests."], "caution": "Some of these results are doubtful; see the notes after them.", "values": {"host_band_gap_eV": 4.06, "stable_charges": [1, 0], "further_charges_may_be_stable": true, "transition_levels": [{"charges": "+1/0", "above_valence_band_eV": 3.25, "below_conduction_band_eV": 0.81}]}, "structure": {"cell": {"a": 12.549, "b": 7.234, "c": 5.925}, "sites": [["Mg", "4c", 0.2347, 0.25, 0.4979], ["Al", "4a", 0, 0, 0], ["Al", "4c", 0.4149, 0.25, 0.91], ["S", "4c", 0.0739, 0.25, 0.7711], ["S", "4c", 0.4158, 0.25, 0.2868], ["S", "8d", 0.158, 0.5048, 0.2396]], "relaxed_in": "r²SCAN", "starting_structure": "a measured one from the Crystallography Open Database"}, "ground_state": {"method": "r²SCAN", "program": "our DFT code", "energy_above_hull_meV_per_atom": 0, "magnetic_order": "none"}, "notes_on_the_results": {"notes": ["As the Fermi level rises through the gap, the defect's charge goes from +1 to 0. (+1/0) lies 3.25 eV above the valence-band top and 0.81 eV below the conduction-band bottom. No negative state was found to be stable in the gap (but no starting structure put a second electron into the first one's distortion).", "Counting from the valence-band top, the study from r²SCAN's energies, in the same gap, has (+1/0) at 2.80 eV. That study's energy at a charge of 0 isn't plain r²SCAN's, whose self-interaction tends to spread a carrier. The trapped electron's energy is taken from its orbital, as calculated in the same structure without that carrier. Not all of that study's levels are settled.", "At a charge of +1, it has 6 S at 2.56 to 2.63 Å, where Mg had 6 S at 2.58 to 2.65 Å. At a charge of 0, with one unpaired electron and 80% of the atoms' spin on one Sc, it has 6 S at 2.57 to 2.68 Å, where Mg had 6 S at 2.58 to 2.65 Å.", "With self-interaction taken out, the study in r²SCAN traps an electron 1.26 eV from the conduction-band bottom, at a charge of 0. Methods can differ by half an eV or more on such a carrier, even on one structure.", "HSE06 often makes so wide a gap too narrow, by a few tenths of an eV or, in the widest, by over 2 eV, so levels may lie further from one edge or both than is given, and one just inside the true gap may be missed.", "The remaining notes are on the crystal's structure and ground state.", "Only estimates put some other structures of this formula higher, so one may still be lower. They rest on stored DFT results in ABINIT's r²SCAN, shifted by a fit to the scale of our DFT code's r²SCAN. Only the shift depends on structures that a learned potential relaxed."]}, "run_times": {"this_property": ["Our DFT code, r²SCAN single point (28 atoms, 16 k-points): 13 s on 4 vCPUs (AMD EPYC).", "Our DFT code, HSE06 single point with band energies (28 atoms, 18 k-points, bands at 4 k-points): 3.2 min on 16 vCPUs (AMD EPYC).", "Our DFT code, r²SCAN single point with band energies (28 atoms, 40 k-points, bands at 4 k-points): 18 s on 4 vCPUs (AMD EPYC).", "Our DFT code, r²SCAN DFPT Γ-point phonons, permittivity and Born charges with their ground state (28 atoms, 16 k-points, further k-points of its own for the field's response): 67 s on 16 vCPUs (AMD EPYC).", "pydefect, finite-size charge corrections, 20 runs: 2 to 4 s each on 4 vCPUs, summing to 49 s.", "Its runs, timed or not, include those on the perfect crystal, and the semilocal search for the defect's structures."]}}